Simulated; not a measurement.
{"formula": "KCdSb", "space_group": "P4/nmm", "property": "lattice thermal conductivity", "of": {"temperature_K": 300}, "method": {"name": "the phonons' Boltzmann equation with three-phonon, four-phonon and isotope scattering but none by electrons, and wave-like tunnelling between branches, on forces from r²SCAN+rVV10", "program": "The DFT code, phono3py 4.13 and FourPhonon 1.3, with our own scripts for the force constants", "known_error": "In our test of r²SCAN near 300 K on 44 crystals that are bonded in three dimensions, it lay typically 13% above single crystals' measured values and 50% above polycrystals', and one in ten was off by a factor of 2. None of those was a metal or a magnet, or held hydrogen."}, "notes": ["The crystal is taken as perfectly ordered, and any mixing of its elements on one kind of site, as in a solid solution, would usually lower the conductivity, and greatly if their masses differ widely.", "The conductivity is a mean over directions, for the perfect lattice as it is at 0 K, whether or not that survives to this temperature.", "The force constants were fitted to the forces in 108 randomly displaced supercells, without the long-range forces of Born charges, which need a gap.", "The strongest bonds set the cubic forces' share, which says little of a loosely held atom.", "The carriers' medians are weighted by the heat that each mode carries, and that of the free path needn't be the product of the other two. These medians follow whichever modes still carry the heat, so more scattering can raise them.", "Branches are counted from the lowest at each wavevector.", "The phonons' mesh has 2,025 wavevectors, and a listed mode's share of the heat is that of all its equivalent wavevectors together. The modes nearest Γ also stand for the longer waves that the mesh misses, so their shares, and those of the lowest frequencies, depend on the mesh.", "Tunnelling between branches is in the conductivity, and is left out of the shares of the heat and of the medians.", "The heat capacity and the diffusivity too are the vibrations' alone.", "The supercells' electrons are smeared by 0.2 eV, which weakens any anomaly that comes from the Fermi surface.", "Wavevectors q are in the reciprocal axes of the conventional cell.", "The values leave out spin–orbit coupling.", "The remaining notes are on the crystal's structure and ground state.", "A real form can lie above another if it is made at high pressure or temperature. DFT can also misrank two forms, as r²SCAN puts rutile above anatase, and hcp Co above bcc."], "caution": "The crystal's structure or ground state is in some doubt; see the notes after the results.", "structure": {"origin_choice": 2, "cell": {"a": 4.786, "c": 8.218}, "sites": [["K", "2c", 0.25, 0.25, 0.3431], ["Cd", "2a", 0.75, 0.25, 0], ["Sb", "2c", 0.25, 0.25, 0.7877]], "relaxed_in": "r²SCAN+rVV10", "starting_structure": "a calculated one from the Materials Project"}, "values": {"conductivity_W_per_m_K": 1.7, "conductivity_by_axis_W_per_m_K": {"a": 2.1, "b": 2.1, "c": 1.1}, "isotopically_pure_conductivity_W_per_m_K": 1.7, "conductivity_in_100_nm_grains_W_per_m_K": 1.3, "conductivity_by_axis_within_one_100_nm_grain_W_per_m_K": {"a": 1.6, "b": 1.6, "c": 0.66}, "frequency_below_which_heat_is_carried_in_100_nm_grains_cm-1": {"50%": 44, "90%": 115}, "percent_of_heat_by_the_lowest_three_branches_in_100_nm_grains": 63, "lattice_thermal_diffusivity_mm2_per_s": 1.3, "isochoric_heat_capacity_MJ_per_m3_K": 1.29, "heat_carriers": {"median_free_path_nm": 16, "median_speed_km_per_s": 1.5, "median_lifetime_ps": 9.1, "percent_of_heat_capacity_that_carries_half_the_heat": 1.8}, "frequency_below_which_heat_is_carried_cm-1": {"50%": 32, "90%": 110}, "percent_of_heat_by_frequency_cm-1": {"0 to 20": 33, "20 to 40": 25, "40 to 60": 21, "60 to 80": 4, "80 to 100": 3, "100 to 120": 9, "over 120": 5}, "percent_of_heat_by_branch": {"1": 29, "2": 20, "3": 24, "4": 6, "5": 4, "6": 0, "7 to 18": 17}, "modes_that_carry_the_most_heat": [{"branch": 3, "at": "q = (1/15, 0, 0)", "equivalent_wavevectors": 4, "frequency_cm-1": 16, "speed_km_per_s": 3.3, "lifetime_ps": 89, "percent_of_heat": 4.8}, {"branch": 1, "at": "q = (1/15, 0, 0)", "equivalent_wavevectors": 4, "frequency_cm-1": 6, "speed_km_per_s": 1.5, "lifetime_ps": 330, "percent_of_heat": 3.5}, {"branch": 3, "at": "q = (1/15, 0, 1/9)", "equivalent_wavevectors": 8, "frequency_cm-1": 19, "speed_km_per_s": 2.9, "lifetime_ps": 46, "percent_of_heat": 3.2}, {"branch": 1, "at": "q = (1/15, 0, 1/9)", "equivalent_wavevectors": 8, "frequency_cm-1": 11, "speed_km_per_s": 1.7, "lifetime_ps": 84, "percent_of_heat": 2.1}, {"branch": 1, "at": "q = (0, 0, 1/9)", "equivalent_wavevectors": 2, "frequency_cm-1": 7, "speed_km_per_s": 1.5, "lifetime_ps": 340, "percent_of_heat": 1.9}, {"branch": 2, "at": "q = (0, 0, 1/9)", "equivalent_wavevectors": 2, "frequency_cm-1": 7, "speed_km_per_s": 1.5, "lifetime_ps": 340, "percent_of_heat": 1.9}, {"branch": 2, "at": "q = (1/15, 1/15, 1/9)", "equivalent_wavevectors": 8, "frequency_cm-1": 16, "speed_km_per_s": 1.9, "lifetime_ps": 54, "percent_of_heat": 1.5}, {"branch": 3, "at": "q = (0, 0, 1/9)", "equivalent_wavevectors": 2, "frequency_cm-1": 13, "speed_km_per_s": 2.9, "lifetime_ps": 72, "percent_of_heat": 1.4}], "heat_capacity_weighted_anharmonic_linewidth_percent_of_frequency": 2.7, "cubic_forces_at_classical_thermal_displacements_percent_of_harmonic": 26, "four_phonon_percent_of_heat_carrying_phonons_scattering": 10, "tunnelling_percent_of_conductivity": 6}, "measured": ["Measured: thermal conductivity 0.82 W/(m K) (polycrystal, 300 K, less the electrons' part)."], "ground_state": {"method": "r²SCAN+rVV10", "program": "dft", "energy_above_hull_meV_per_atom": 6, "magnetic_order": "none"}, "notes_on_the_results": {"notes": ["In r²SCAN+rVV10 the crystal has no gap, or one of under 0.1 eV. Heat that electrons carry, which is most of a good metal's, is left out, and so is their scattering of phonons. In our test, InAs, InSb and black phosphorus, whose calculated gaps are under 0.1 eV, came within 13% of their measured conductivities. Cu, TiC and θ-TaN came within 15% of the lattice's part in published calculations that have that scattering, but W was 4 times as high. Al was about 2 to 3.5 times as high as published even without it. TiN, HfN, TaC and NbC, which were checked for their high values, were 4 to 9 times as high as published lattice parts.", "The conductivity would be 12% higher without four-phonon scattering, and 1% lower in the relaxation-time approximation.", "Our own correction for the longest sound waves, which phono3py's mesh samples poorly, gives 10% of the conductivity.", "The grains' walls are taken to scatter every phonon. The conductivity in grains includes 0.10 W/(m K) of tunnelling, which was calculated again with the walls' scattering added to the modes' widths. The values by axis within one grain include tunnelling.", "Tunnelling isn't calculated again for the mean values without four-phonon scattering and with one isotope of each element, but is held at 0.10 W/(m K).", "By the fitted force constants, the lowest optical mode at Γ is 40 cm⁻¹, moving the atoms mostly perpendicular to c, with 66% of its kinetic energy on Sb and 28% on Cd; and the lowest mode of the waves that double the cell, at Z, is 19 cm⁻¹, moving the atoms mostly perpendicular to c, with 47% of its kinetic energy on Cd and 44% on Sb. Under 40 cm⁻¹ the fit can be off by tens of cm⁻¹, and can hide a weak instability. A mode can be low because its atoms are heavy, so these shares needn't show which atom is held most loosely.", "A separate calculation of its harmonic spectrum, by frozen waves, found no imaginary mode at its own wavevectors.", "The remaining notes are on the crystal's structure and ground state.", "The crystal lies 6 meV per atom above another structure of this formula, one built by analogy with a form of NaCdSb, in space group Pnma.", "In r²SCAN+rVV10, a gap as narrow as this crystal's is often half the real one, or less."]}, "run_times": {"this_property": ["Drawing of randomly displaced supercells: 1 s on 4 vCPUs (AMD EPYC).", "r²SCAN+rVV10 single point, 52 runs: from 18 s (18 atoms, 36 k-points) to 4.0 min (30 atoms, 20 k-points) on 4 vCPUs, summing to 57 min.", "r²SCAN+rVV10 single point, 52 runs: from 6 s (18 atoms, 25 k-points) to 66 s (24 atoms, 3×3×3 k-mesh) on 16 vCPUs, summing to 17 min.", "r²SCAN+rVV10 single point, 8 runs (30 atoms): from 3 s (3×3×3 k-mesh) to 4 s (30 k-points) on one H100 GPU, summing to 27 s.", "phono3py and FourPhonon, phonon Boltzmann transport with three-phonon scattering and randomly sampled four-phonon processes, after a fit of force constants to given forces (6 atoms, 2,025 three-phonon q-points): 4.3 min on 16 vCPUs (AMD EPYC).", "Together these used 9.4 vCPU-hours and 27 s of an H100."]}}